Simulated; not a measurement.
{"formula": "GdVO4", "space_group": "I4_1/a", "property": "core-level binding energy in X-ray photoemission", "of": {"line": "V 2p3/2"}, "method": {"name": "HSE06 without the valence electrons' spin–orbit coupling, with a core electron taken out of one atom in a supercell of 96 atoms, and the valence electrons relaxed (ΔSCF)", "program": "dft", "known_error": "In our tests without moments, this calculation in HSE06 put 15 measured lines of elements past Ti too low by 0.4 to 2.8 eV, so only differences between one element's crystals should be set against measurements."}, "notes": ["The spins were started in the crystal's antiferromagnetic order.", "Counted from the valence band's top, an energy tells as much of that top as of the atom's charge, and a spectrum that is counted from the Fermi level would lie higher.", "The energies are the calculation's own, with no measured line to set their scale. In the supercell, the DFT code's search for a lower state of the electrons was off. Satellites, vibrations and surfaces are left out.", "The remaining notes are on the crystal's structure and ground state.", "In a wide-gap oxide of Ti, V, Nb, Ta, Mo or W, the gap in r²SCAN is typically 0 to 15% below the measured edge of absorption, by our tests.", "r²SCAN can choose the wrong magnetic order, or give one to a crystal that really has none."], "structure": {"origin_choice": 2, "cell": {"a": 5.071, "c": 11.372}, "sites": [["Gd", "4a", 0, 0.25, 0.125], ["V", "4b", 0, 0.25, 0.625], ["O", "16f", 0.1408, 0.0016, 0.2952]], "relaxed_in": "r²SCAN", "starting_structure": "a guess, made by putting other elements into a known structure and scaling its cell"}, "values": {"binding_energy_from_the_valence_band_top_eV": 514.16, "counted_from": "the valence band's top"}, "ground_state": {"method": "r²SCAN", "program": "dft", "energy_above_hull_meV_per_atom": 22, "magnetic_order": "antiferromagnetic"}, "notes_on_the_results": {"notes": ["The same calculation in plain r²SCAN gives 517.21 eV. Part of that difference is the core's own, and alike in all of the element's crystals.", "The hole leaves the supercell charged. The DFT code adds 0.37 eV for its periodic images, with the electrons' permittivity of 4.9 to 5.4 that it gives in PBEsol+U.", "The remaining notes are on the crystal's structure and ground state.", "The crystal's relaxation began in space group C2/c with 12 atoms in the primitive cell, and ended within 0.03 Å of the higher symmetry of space group I4_1/a.", "The crystal lies 22 meV per atom above another structure of this formula, a measured one (COD 1527824) in space group I4_1/amd."]}, "run_times": {"this_property": ["HSE06 single point (12 atoms, 72 k-points, spin-polarised): 47 s on 16 vCPUs (AMD EPYC).", "PBEsol+U DFPT permittivity and Born charges with their ground state (12 atoms, 75 k-points, 144-point k-mesh for the field's response in a reduced basis, spin-polarised): 85 s on 16 vCPUs (AMD EPYC).", "pydefect, image-charge correction: 1 s on 4 vCPUs (AMD EPYC).", "HSE06 ΔSCF core-level binding energy from a ground state and a core-hole run (96 atoms, 9 k-points, spin-polarised): 49 min on 32 vCPUs (AMD EPYC).", "r²SCAN single point (12 atoms, 72 k-points, spin-polarised): 15 s on 4 vCPUs (AMD EPYC).", "r²SCAN ΔSCF core-level binding energy from a ground state and a core-hole run (96 atoms, 9 k-points, spin-polarised): 3.2 min on 16 vCPUs (AMD EPYC).", "Together these used 27 vCPU-hours."]}}